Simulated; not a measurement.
{"film": "amorphous In–Ga–Zn oxide (In:Ga:Zn = 1:1:2)", "defect": "one added F", "series": "Added F atoms in amorphous In–Ga–Zn oxide (In:Ga:Zn = 1:1:2), from site to site", "method": "Plane-wave PAW DFT in our DFT code, at the one k-point (¼, ¼, ¼) and at the film's own fixed lattice. r²SCAN found the structures, with the middle of a smooth cutoff at 330 eV in the searches and then at 540 eV. HSE06, DD-PBE0 and HISS are single points at those structures, at 510 eV. DD-PBE0 has 1/ε∞ = 0.28 of exact exchange, by the film's calculated ε∞, and HISS is a double range-separated hybrid. An even number of electrons was relaxed without spin, and then tested for a lower magnetic state in r²SCAN, but not in the hybrids. \"HSE06, relaxed\" is no single point, but has each structure converged again in HSE06. At each charge DFT relaxed starting structures about the site. Where a first round of those gave a form of the wanted sort, with an even number of electrons, a learned potential proposed more. The lowest form of that sort was taken, which needn't be the lowest in the cell. Where hops were searched, it then settled, step by step, into any lower minimum that it reaches with its charge kept, either over less than 0.2 eV or, if that minimum is no hop away, by a way no higher than its lowest hop. The film wasn't annealed about it. Only the ion F⁻ was searched, between the film's atoms or in the place of an O that it pushes out. The first starts lay within about 3.5 Å of the chosen O, and were followed wherever they relaxed to. A formation energy has the Fermi level at the same method's conduction edge, counts F from ½F₂ at rest, and has Kumagai and Oba's correction for a charge's images. The edges are from a 2×2×2 mesh through Γ. Electrons that spread over more than a quarter of the atoms are the band's, and give no value. Atoms' charges and spins, lengths and harmonic wavenumbers are r²SCAN's, the last with all but the defect's own atoms held. A free energy adds the ideal gases, those atoms' modes and an O₂'s spin states, less the chosen O's three modes for each O of the film that those atoms include or replace, and no other change in the film's vibrations or edges. To see whether the glass itself had relaxed, each of r²SCAN's forms was undone and relaxed, which can miss a gain. A form one hop away wasn't, and may include one. It's the end of a hop that was recorded, and others may end lower. In, Ga and Zn count as bonded to O, F or N within 2.65, 2.35 and 2.5 Å, and to Cl within 0.35 more. Two anions are bonded within 2.1 Å, or 2.3 with Cl. A metal's count of O leaves out an added O₂. Its bond to O is broken or made if it passes that length by 0.15 Å on both sides. Coordinates are in Å from the middle of the defect's anions, or from the O that has most of a lone hole, as are a form's distances to the chosen site and to other forms. The film's change leaves out any atom that is added or taken out, with its bonds.", "film's_making": "The film is modelled by 8 cubic, periodic and stoichiometric cells of 162 atoms, with no surface and no hydrogen of their own. A learned potential cooled each from a melt, at 30 K/ps from 1,900 to 700 K, at no pressure. Most compositions were cooled more slowly, but those like this one then tend to crystallise. r²SCAN relaxed the cells to zero pressure, though a cube keeps a shear stress of about 1 GPa, and aged them: it put a vacancy (neutral, and +2) or a proton at each O, or a hydride beside each metal atom, relaxed, undid that and relaxed again, and kept any form that was over 0.04 eV lower with no O–O or metal–metal bond. A wider search can still find lower ones. A sputtered or ALD film isn't made so, and its structure may differ.", "known_errors": "At 30 sites of ten such defects in three compositions, r²SCAN's search was repeated with up to twice the starts and other random shakes. Of their 55 forms, 51 kept their energy within 0.05 eV. The other four differed by 0.3 to 0.5 eV (20 to 35% of r²SCAN's mean gap), two each way, so a search can miss a lower form. In cells four times as large, relaxed again in r²SCAN at the lower cutoff and with no new search, 55 formation energies moved by 0.13 eV, and 39 levels by 0.12 (root mean squares; both about 9% of that gap). Those of charged added O, of two holes and of two trapped electrons moved by up to 0.5. At the same structures, 16 r²SCAN levels differed in VASP by 0.04 eV, and 47 formation energies by 0.08 (root mean squares; 3 and 6% of that gap).", "lab_check": "No energy or level of this defect in an amorphous film was compared with a measurement, so those and their trends with composition are unchecked. In crystals, the enthalpies of making ZnF₂ and GaF₃ from their metals' oxides and F₂, with O₂ given off, were compared with measured ones, at 298 K and with r²SCAN's harmonic modes. HSE06's were 2.5% off (0.05 eV for each F; a root mean square), within our bar of 0.2 eV, r²SCAN's and DD-PBE0's 3%, and HISS's 6%. HSE06's gap of amorphous InGaZnO₄ is 21% under measured ones, and DD-PBE0's and HISS's are 8 to 9% over.", "cell": {"atoms": "In18 Ga18 Zn36 O90", "side_Å": 12.61, "film's_density_g/cm³": 5.67}, "site": "cell 3, site 120, an O that was chosen at random, apart from its cell's others", "cell's_gap_eV": {"r²SCAN": 1.29, "HSE06": 2.4, "DD-PBE0": 3.38, "HISS": 3.33, "HSE06, relaxed": 2.46}, "calculated_static_permittivity_in_the_correction": 11.5, "charges": [{"charge": "−1", "starting_structures": "54", "it_is": "a fluoride ion", "its_anions": [{"atom": "F", "its_metals_(and_how_many_O_each_has)": "Zn at 1.95 Å (4 O), Ga at 2.00 Å (4 O), Zn at 2.47 Å (5 O)", "Bader_charge_e": -0.8}], "from_the_chosen_site_Å": 5.92, "film's_change": {"furthest_move": "O by 0.46 Å"}, "atoms_within_3.5_Å_xyz": "F 0.00 0.00 0.00; Zn -0.45 -1.26 1.42; Ga 1.66 0.53 -0.99; Zn 0.05 1.98 1.48; O 0.50 0.33 -2.45; O 1.79 1.79 0.40; O 2.32 -1.24 -0.56; O -0.15 0.35 2.71; O -1.87 -2.04 0.31; O -1.98 1.90 0.72; In -0.15 -1.60 -2.76; O 1.09 -2.39 1.87; Ga 2.69 -1.66 1.21", "its_own_atoms'_wavenumbers_cm⁻¹": [444, 253, 211], "formation_energy_eV": {"r²SCAN": -2.87, "HSE06": -2.89, "DD-PBE0": -3.37, "HISS": -3.58, "HSE06, relaxed": -2.91}, "of_which_the_images'_correction_in_r²SCAN_eV": 0.12, "to_add_for_a_free_energy_eV": {"against": "1 bar of F₂", "100 °C": 0.33, "250 °C": 0.45}}], "notes": ["At charge −1, this is the form into which it settled while its hops were searched, 0.04 eV under the first search's lowest in r²SCAN."], "note_on_the_runs": "A run of rough relaxations has up to four, with the time of all and the steps of the longest.", "run_times": ["rough r²SCAN relaxations of a search, in our DFT code, 17 runs (162 to 163 atoms): 66 to 881 s each on 4 vCPUs (AMD EPYC, Intel Xeon).", "relaxations with a learned potential, and not DFT (163 atoms): 6 s on one shared H100.", "r²SCAN relaxation and single point, in our DFT code, 4 runs (162 to 163 atoms): 172 to 376 s each on 8 vCPUs (AMD EPYC, Intel Xeon).", "single points in HSE06, DD-PBE0, HISS, with the search for lower states, in our DFT code, 2 runs (163 atoms): 44 to 51 s each on one H100.", "HSE06 relaxation and single point, in our DFT code, 2 runs (163 atoms): 23 to 31 s each on one H100.", "r²SCAN force constants by finite differences, in our DFT code, 3 runs (162 to 163 atoms): 218 to 315 s each on 8 vCPUs (AMD EPYC, Intel Xeon).", "the molecule F₂ in each method, with its modes, in our DFT code (2 atoms): 385 s on 8 vCPUs (Intel Xeon).", "rough r²SCAN relaxations of a search, in our DFT code (162 atoms): 47 s on 8 vCPUs (AMD EPYC).", "single points in HSE06, DD-PBE0, HISS, with the search for lower states, in our DFT code (162 atoms): 48 s on one H200.", "HSE06 relaxation and single point, in our DFT code (162 atoms): 26 s on one H200.", "single points in r²SCAN, HSE06, DD-PBE0, HISS, with the search for lower states, in our DFT code (162 atoms): 102 s on one H200.", "single points in HSE06, with the search for lower states, in our DFT code (162 atoms): 33 s on one H200."]}